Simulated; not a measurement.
{"series": "SiH4* + Br* → SiH3* + HBr* on NbSi₂(10-12)", "what_changes": "the layer that covers the face", "about": "These values are gathered from the members' own records, and the series may have further members that aren't given here. A pair of members is compared in the methods that have both. The methods disagree on it if two put it in opposite orders, each by more than any stated margin, and it's otherwise too close to tell if one is within that margin. Signs are counted likewise. A percentage is null where the mean size is within the margin. Agreement between methods doesn't show that they're right.", "quantities": [{"quantity": "the top above the reactants, in eV", "methods_and_checks": ["Plane-wave PAW DFT. rev-vdW-DF2 made the structures and vibrations, from starts that learned potentials proposed, and r²SCAN+rVV10, optB88-vdW and RPBE are single points on those structures. optB88-vdW is close kin to rev-vdW-DF2, so their agreement shows little. RPBE has no dispersion, so it binds large fragments too weakly, to the slab and to each other. A star marks what is adsorbed. Energies are electronic, with no zero-point energy unless they say so. PET-MAD ran with D3 dispersion. A covered cell keeps its whole layer, and no barrier to getting through that is counted. Against 15 barriers of small molecules on Ru, Rh, Ir and NiAl, derived from measurements (three are those of functionals that match molecular beams, one of them RPBE), the mean absolute error was 0.41 eV (46% of the mean size) in rev-vdW-DF2, 0.50 (55%) in r²SCAN+rVV10, 0.35 (39%) in optB88-vdW and 0.16 (18%) in RPBE. On average rev-vdW-DF2 put the 7 from the gas 0.56 eV (77%) too low, the 5 splittings on the surface 0.29 eV (31%) too low and the 3 recombinations 0.28 eV (22%) too high. In rev-vdW-DF2, 29 differences between them of over 0.2 eV (0.87 on average) were 58% off, and 86% had the right sign. So rev-vdW-DF2 missed our pass mark (0.2 eV and 25%, with differences under 50% off and 85% right in sign). RPBE met it. Trends between faces are barely tested. No measured case had a halogen, a precursor or a large ligand, or was on Mo or a silicide. That check is of clean faces. Among spectators only two values were checked, water's binding among O on Ru and CO's barrier to burning among O on Rh (with 0.44 of a layer, against the measured 0.5), and the mean absolute error was 0.18 eV (20% of the mean size) in rev-vdW-DF2, 0.33 (37%) in r²SCAN+rVV10, 0.18 (21%) in optB88-vdW and 0.27 (30%) in RPBE. These are too few for a pass."], "members": [{"member": "none", "note": "On the lowest proposed path DFT couldn't converge this step's saddle, so the barrier is only an estimate, which may be too high or too low.", "r²SCAN+rVV10": 1.86, "optB88-vdW": 1.78, "RPBE": 1.72}, {"member": "Br*, 10 in the cell, or 6.5 a nm²", "note": "Its own record lists doubts. ", "rev-vdW-DF2": 2.07, "r²SCAN+rVV10": 2.13, "optB88-vdW": 2.2, "RPBE": 2.63}]}]}